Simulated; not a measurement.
{"material": "amorphous As₃₀S₇₀", "nominal_atomic_percent": {"As": 30.0, "S": 70.0}, "how_its_cells_were_made": "A learned potential (a NEP) cooled 6 melts of about 100 atoms (starting temperature 1200 K) at 0.7 K/ps, under 0.3 GPa, and another, PET-MAD, annealed them. VASP, in r²SCAN+rVV10 without spin, then relaxed each glass's atoms and volume at 0 K. The melts were cooled under a load, which was chosen to bring six trial glasses near their measured densities. So fast a quench leaves more disorder than a real glass has, and the composition may really crystallise or unmix.", "cell": "Number 3 of 6. One cell's values scatter about the glass's.", "atoms_in_the_cell": {"As": 30, "S": 70}, "structure": {"method": "A learned potential's quench, last relaxed in r²SCAN+rVV10 by our DFT code.", "cubic_cell_side_angstrom": 13.867, "positions_angstrom": {"As": [[3.28, 10.41, 0.75], [4.72, 1.06, 13.73], [13.44, 12.87, 10.74], [13.74, 1.13, 0.79], [0.9, 4.15, 0.49], [12.61, 11.71, 6.84], [3.02, 7.55, 11.16], [0.78, 5.54, 8.02], [10.3, 5.54, 12.84], [5.37, 7.5, 8.4], [9.1, 0.57, 12.78], [10.79, 11.35, 0.49], [8.26, 2.11, 9.67], [4.94, 10.42, 11.73], [12.63, 5.71, 4.82], [9.29, 9.11, 4.46], [6.11, 12.11, 9.06], [4.49, 6.4, 2.58], [5.16, 1.29, 10.59], [3.44, 3.34, 8.45], [2.71, 2.85, 5.36], [9.43, 11.19, 11.29], [5.78, 11.46, 5.45], [7.03, 4.75, 1.29], [0.96, 0.7, 8.56], [5.27, 1.07, 3.74], [10.39, 6.04, 2.49], [2.45, 8.97, 7.48], [13.04, 5.32, 11.04], [11.15, 0.64, 8.02]], "S": [[11.4, 8.31, 7.0], [12.91, 3.02, 13.65], [10.9, 8.15, 3.17], [8.99, 3.87, 8.32], [12.48, 5.16, 2.66], [13.41, 6.44, 13.11], [9.52, 2.76, 2.02], [1.75, 7.58, 3.71], [12.58, 10.34, 13.34], [6.41, 12.98, 3.91], [3.57, 11.16, 4.77], [11.51, 12.78, 9.48], [3.75, 12.53, 1.48], [12.73, 3.74, 5.92], [7.74, 10.63, 8.41], [7.92, 12.89, 11.63], [0.73, 8.11, 6.44], [3.58, 6.35, 9.27], [7.49, 2.55, 1.68], [4.38, 10.71, 9.55], [4.8, 4.46, 1.44], [10.92, 6.03, 10.73], [0.14, 11.61, 0.24], [9.52, 5.09, 4.46], [9.98, 2.01, 11.17], [5.47, 12.95, 7.1], [1.25, 5.77, 4.82], [3.22, 1.04, 8.54], [6.22, 9.05, 2.91], [2.38, 6.94, 1.87], [5.53, 12.87, 0.48], [9.86, 3.1, 4.01], [3.45, 0.59, 11.92], [3.34, 5.91, 12.74], [1.33, 3.62, 9.21], [4.35, 8.09, 6.46], [11.09, 13.23, 13.02], [1.17, 10.49, 1.63], [7.94, 9.75, 10.26], [1.21, 12.39, 9.25], [1.87, 2.11, 1.08], [3.1, 0.81, 4.61], [8.36, 6.68, 12.85], [4.81, 3.78, 5.05], [0.02, 13.45, 3.51], [1.8, 4.18, 3.59], [11.62, 7.26, 13.64], [7.38, 7.94, 4.22], [4.76, 3.5, 10.28], [5.85, 7.78, 1.33], [0.09, 6.89, 9.69], [2.55, 11.13, 6.51], [6.04, 2.23, 5.53], [0.09, 1.2, 10.6], [12.92, 1.28, 2.97], [6.49, 5.74, 7.46], [12.48, 4.8, 7.68], [12.84, 10.62, 4.79], [9.44, 8.01, 6.45], [5.1, 8.14, 11.79], [2.04, 4.36, 12.36], [7.18, 4.99, 12.87], [8.87, 0.6, 8.11], [2.78, 10.72, 12.45], [6.42, 1.87, 12.45], [8.11, 5.61, 8.84], [12.32, 11.99, 3.4], [9.19, 10.15, 13.31], [11.46, 10.07, 8.05], [11.05, 13.22, 6.14]]}}, "density": {"method": "The volume that VASP's r²SCAN+rVV10 gave after the learned potential's quench.", "known_error": "It was about 4% under the measured density in 32 chalcogenide glasses and films.", "g_per_cm3": 2.8}, "thermal_conductivity": {"method": "Calculated by the harmonic theory of Allen and Feldman, in r²SCAN+rVV10 without spin, by our plane-wave PAW DFT code. That relaxed the cell's atoms again at its volume, to 0.003 eV/Å, and found its force constants by perturbation theory, at 300 eV and Γ. They were interpolated to 4×4×4 wavevectors, with the long-ranged forces of the Born charges. A mode's diffusivity sums its couplings to the others by the heat flux, and we gave that sum's delta function a Gaussian's standard deviation of 0.58 meV, which is four spacings of the lower half of the modes. The modes have Bose–Einstein statistics, and the structure is frozen at every temperature. Anharmonicity, the long free paths of sound waves, any electrons' heat and a film's interfaces are left out.", "known_error": "It usually reads low, and it failed its check on changes. For about 35 chalcogenide glasses and films at room temperature, it gave a median of about 0.75 of the measured value, and 0.6 to 1.15 for eight in ten. Most bulk selenides read about 0.7, as did Ge₂Sb₂Te₅, the best-measured film, while one laboratory's films and two Te-rich glasses mostly read high. It followed the changes among bulk Ge–Ga–Se glasses, but among like tellurides it did worse than assuming none. Other temperatures are unchecked, and many such glasses soften or crystallise below 600 K.", "cautions": ["Some of these results are doubtful; see the notes after them."], "at_300_k_w_per_m_k": 0.183, "along_x_y_and_z_at_300_k_w_per_m_k": [0.201, 0.165, 0.184], "by_temperature_w_per_m_k": {"100 K": 0.152, "150 K": 0.168, "200 K": 0.176, "250 K": 0.181, "300 K": 0.183, "400 K": 0.186, "500 K": 0.188, "600 K": 0.189}, "notes_on_the_results": {"cautions": ["In this cell, some interpolated modes away from Γ are imaginary, and are left out."]}}, "dielectric_response": {"method": "Perturbation theory in r²SCAN+rVV10 by our DFT code, on one shifted k-point, with the ions' part from the harmonic modes at Γ. One soft mode can dominate that part in a cell.", "known_error": "These weren't checked against measurements, and defect levels in a quenched cell's gap can inflate them. In 99 chalcogenide cells the electronic constant was a median 6% above that of a method in VASP, and the static one 9%.", "electronic_dielectric_constant": 5.81, "static_dielectric_constant": 8.78, "mean_born_charges_e": {"As": 1.88, "S": -0.8}}, "run_times": ["r²SCAN+rVV10 relaxation, perturbation theory with a field and Allen–Feldman sums in our DFT code (100 atoms): 643 s on 16 vCPUs (AMD EPYC)."]}